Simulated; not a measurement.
{"formula": "Na3AlF6", "space_group": "P2_1/c", "property": "relaxed structure and ground state", "method": {"name": "OFR2", "program": "VASP 6.6.1", "in_general": "The crystal is relaxed with density functional theory in VASP, a plane-wave PAW code, using OFR2, a meta-GGA functional that takes the density's Laplacian in place of the orbitals' kinetic energy, with spin. DFT starts from a learned potential's guess (PET-MAD or PET-OMat) where that lies near the starting structure, and from the starting structure too where the guess goes far. A few collinear magnetic orders are tried wherever a moment survives, and the relaxation keeps the starting symmetry unless such an order lowers it. All this is at 0 K, for perfectly ordered crystals, without zero-point energy, spin–orbit coupling, a Hubbard U or long-range dispersion forces. VASP gives the energies, forces and stresses, and our own optimiser moves the atoms and the cell, with the stress corrected for the finite cutoff. In our tests 14 of 17 magnets with up to four atoms gave a result, for 4 to 38 core-hours each, and most larger ones hadn't after three hours on 16 CPUs. Its stress missed its energy's slope by enough to move the volumes of elemental H, Mn and Fe by 4 to 5%, and its forces on Zr were noisy by up to 0.08 eV/Å. Two elements that it doesn't take here converged in it to energies that seem too low by over 0.1 eV per atom, and a compound could do the same.", "caveats": ["In our tests this functional took one or more elements, which it isn't run on, to energies that seem too low by over 0.1 eV per atom. A compound could do the same."]}, "structure": {"cell": {"a": 5.358, "b": 5.583, "c": 9.353, "beta": 124.62}, "sites": [["Na", "2a", 0, 0, 0], ["Na", "4e", 0.2287, 0.0591, 0.7467], ["Al", "2d", 0.5, 0, 0.5], ["F", "4e", 0.1757, 0.1754, 0.4506], ["F", "4e", 0.2682, 0.7299, 0.433], ["F", "4e", 0.3899, 0.0477, 0.2792]], "relaxed_in": "OFR2", "starting_structure": "a measured one from the Crystallography Open Database", "before_relaxation": {"space_group": "P2_1/c", "cell": {"a": 5.405, "b": 5.593, "c": 9.448, "beta": 124.71}, "sites": [["Na", "2a", 0, 0, 0], ["Na", "4e", 0.2344, 0.052, 0.7482], ["Al", "2d", 0.5, 0, 0.5], ["F", "4e", 0.1785, 0.1765, 0.453], ["F", "4e", 0.2715, 0.7285, 0.4362], ["F", "4e", 0.3848, 0.0436, 0.2818]]}}, "values": {"volume_Å3_per_atom": 11.51, "density_g_per_cm3": 3.03, "formation_energy_eV_per_atom": -3.102, "band_gap_eV": 7.09, "least_direct_gap_eV": 7.16, "magnetic_order": "none"}, "measured": ["Measured at an unlisted temperature: a = 5.405 Å, b = 5.593 Å, c = 9.448 Å and β = 124.71° (Ross et al., Journal of Solid State Chemistry, 2003; COD 9012281). The relaxed volume is 1.9% smaller. In the measured cell, the relaxed fractional coordinates put every atom within 0.06 Å of its measured place."], "notes_on_the_results": {"notes": ["Relaxed Na₃AlF₆: space group P2_1/c, 20 atoms in the primitive cell, 11.51 Å³ per atom, 3.03 g/cm³", "Neighbours: Na1 has 6 F (2 at 2.21, 2 at 2.25 and 2 at 2.26 Å) [NaF₆ octahedron, angles 85 to 95°]. Na2 has 8 F at 2.27 to 2.82 Å [1 more F at 3.24 Å]. Al has 6 F (2 at 1.81 and 4 at 1.82 Å) [AlF₆ octahedron]. F1 has 1 Al at 1.81 Å and 4 Na at 2.21 to 2.70 Å. F2 has 1 Al at 1.82 Å and 4 Na (3 at 2.26 to 2.49 and 1 at 2.82 Å). F3 has 1 Al at 1.82 Å and 3 Na (1 at 2.25, 1 at 2.27 and 1 at 2.32 Å). The shortest Na–Na distance is 3.11 Å and Na–Al 3.14 Å.", "Formation energy: −3.102 eV per atom, from bcc Na (space group Im-3m), fcc Al (space group Fm-3m) and F₂ molecules.", "Magnetism: no moments survive from a start with parallel spins.", "Band gap (OFR2): 7.09 eV, indirect, from the zone-boundary point k = (0.5, 0, 0) to Γ. The least direct gap is 7.16 eV, at Γ. Here k is in the reciprocal axes of the conventional cell."]}, "run_times": {"this_calculation": ["VASP, OFR2 single point (20 atoms, 24 k-points, spin-polarised, light settings): 4.0 min on 4 vCPUs (AMD EPYC).", "VASP, OFR2 single point (20 atoms, 96 k-points): 2.7 min on 16 vCPUs (Intel Xeon).", "The learned potential PET-OMat, finite-difference Hessian to precondition DFT's relaxation (20 atoms): 11 s on 4 vCPUs (AMD EPYC).", "VASP, OFR2 relaxation (20 atoms, 24 k-points, 3 steps): 3.5 min on 16 vCPUs (AMD EPYC).", "VASP, OFR2 single point with band energies (20 atoms, 36 k-points, bands at 117 k-points): 6.0 min on 16 vCPUs (AMD EPYC).", "Together these used 3.5 vCPU-hours."]}}